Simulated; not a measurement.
{"formula": "HgSn2Bi2", "space_group": "I4/mmm", "property": "band gap", "method": {"name": "HSE06, without phonons or spin–orbit coupling, but for the values that name the coupling", "program": "dft", "known_error": "In our tests HSE06 closed several narrow gaps, of up to 0.3 eV, and an optical one of 0.75 eV. A zero can also be false where the real crystal has a lower symmetry."}, "structure": {"cell": {"a": 5, "c": 13.978}, "sites": [["Hg", "2a", 0, 0, 0], ["Sn", "4d", 0, 0.5, 0.25], ["Bi", "4e", 0, 0, 0.3779]], "relaxed_in": "r²SCAN+rVV10", "starting_structure": "a calculated one from the Alexandria database"}, "values": {"band_gap_eV": 0.0, "band_gap_with_spin_orbit_eV": 0.0}, "ground_state": {"method": "r²SCAN+rVV10", "program": "dft", "energy_above_hull_meV_per_atom": 166, "band_gap_eV": 0.0, "band_gap_with_spin_orbit_eV": 0.0, "magnetic_order": "none"}, "notes_on_the_results": {"notes": ["When HSE06 is made self-consistent with spin–orbit coupling, there is still no gap."]}, "run_times": {"this_property": ["HSE06 single point with band energies (5 atoms, 147 k-points, bands at 8 k-points): 19 min on 16 vCPUs (AMD EPYC).", "r²SCAN+SOC single point with band energies (5 atoms, 147 k-points, with a search for the band edges over many further k-points): 26 s on 4 vCPUs (Intel Xeon Platinum 8259CL).", "HSE06+SOC single point with band energies (5 atoms, 147 k-points, bands at 5 k-points): 84 min on 16 vCPUs (AMD EPYC).", "r²SCAN single point, 2 runs (5 atoms): 3 s (75 k-points) and 20 s (512 k-points) on 4 vCPUs.", "r²SCAN single point with band energies (5 atoms, 243 k-points, bands at 128 k-points): 4 s on 16 vCPUs (AMD EPYC).", "Together these used 28 vCPU-hours."]}}